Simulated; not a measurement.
{"formula": "CaMg3Br8", "space_group": "R-3m", "property": "orbital make-up of the electronic states", "method": {"name": "r²SCAN+rVV10, with Löwdin's projections of the states", "program": "our DFT code", "known_error": "In our tests on 61 crystals, our DFT code and VASP agreed within 0.05 eV on a centre and 1 point on a share nine times in ten, but another choice of orbitals often changes a share by 10 to 60% of itself, and typically moves a centre by 0.1 eV, or by 0.3 for an early metal's d and 0.7 for a metal's p."}, "notes": ["Our DFT code projects the states on free atoms' orbitals, made orthogonal by Löwdin's method, and our own script averages over energy, so counts and shares are approximate.", "A shell's centre is the mean energy of the middle 80% of its filled states, over all its element's atoms, and its marks are the means around their 10% and 90% points. Its count includes its share of the bonds, so a formally empty shell has one too.", "Energies are from the valence-band top, and states are counted down to −17 eV. A shell may have gaps between its marks, so its centre is a mean and needn't be a level. Weight in a distant band can pull a mark far out, and the centre too.", "The shares of the highest filled and the lowest empty state are means over any states that are degenerate with them. Those within 0.3 eV can differ, since a flatter band nearby can outweigh that state.", "The empty d shell of Ca is projected on for the shares, and not for the counts.", "The d shell of Ca is wide enough to take in part of the neighbours' states, so its weight in the filled states can be too high.", "These states are calculated without spin–orbit coupling, which would split Br 4p.", "The remaining notes are on the crystal's structure and ground state.", "The gap of a halide in r²SCAN+rVV10 is typically 25 to 35% too narrow, by our tests."], "caution": "Some of these results are doubtful; see the notes after them.", "values": {"filled_shells": {"Br 4p": {"electrons_per_atom": 5.7, "centre_eV": -1.45, "lower_mark_eV": -2.9, "upper_mark_eV": -0.5}}, "shares_within_0.3_eV_of_the_valence_band_top_percent": {"Br 4p": 99, "the rest": 1}, "shares_within_0.3_eV_of_the_conduction_band_bottom_percent": {"Br 4p": 10, "Ca 3d": 2, "the rest": 88}, "shares_of_the_highest_filled_state_percent": {"Br 4p": 99, "the rest": 1}, "shares_of_the_lowest_empty_state_percent": {"Br 4p": 8, "Ca 3d": 2, "the rest": 90}}, "structure": {"cell": {"a": 7.862, "c": 18.855}, "sites": [["Ca", "3a", 0, 0, 0], ["Mg", "9e", 0.5, 0, 0], ["Br", "6c", 0, 0, 0.2542], ["Br", "18h", 0.1575, 0.8425, 0.5859]], "relaxed_in": "r²SCAN+rVV10", "starting_structure": "a calculated one from the Alexandria database"}, "ground_state": {"method": "r²SCAN+rVV10", "program": "our DFT code", "energy_above_hull_meV_per_atom": 16, "magnetic_order": "none"}, "notes_on_the_results": {"notes": ["The rest of the states lies in shells that aren't named, such as most elements' outer s, or in no orbital, as between the atoms. At the conduction-band bottom it is so large that the named shells are a poor description. Most metals' empty p shells aren't projected on, so their neighbours' counts and shares take in part of that weight.", "The remaining notes are on the crystal's structure and ground state.", "The crystal's relaxation began in space group C2/m with 12 atoms in the primitive cell, and ended within 0.03 Å of the higher symmetry of space group R-3m."]}, "run_times": {"this_property": ["Our DFT code, r²SCAN+rVV10 single point with density of states, 2 runs (12 atoms, 4×4×4 k-mesh, 9×9×9 k-mesh for the density of states): 18 to 19 s each on 16 vCPUs (Intel Xeon).", "Of these, the runs added for the analysis of the shells (methods run: r²SCAN+rVV10) used 4.8 vCPU-minutes.", "Of these, the runs added for the analysis of the band edges (methods run: r²SCAN+rVV10) used 5.1 vCPU-minutes.", "A calculation may also rest on runs that weren't added for it."]}}